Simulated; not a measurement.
{"formula": "CsScP2Se3S4", "space_group": "C2", "property": "electric field gradients and quadrupole couplings", "method": {"name": "r²SCAN+rVV10", "program": "dft", "known_error": "In our tests on 74 crystals, 83 quadrupole couplings of various elements lay typically 10% from the measured ones, and within 25% four times in five, though small ones can be far off."}, "notes": ["The gradients are for atoms at rest. Vzz is the tensor's principal value of largest size. A coupling is the size of eQVzz/h, for the isotope's tabulated quadrupole moment Q (Stone, IAEA, INDC(NDS)-0833, 2021). A site's number counts its element's sites in the structure's order.", "The remaining notes are on the crystal's structure and ground state.", "The gap in r²SCAN+rVV10 is typically 20 to 30% too narrow, by our tests."], "structure": {"cell": {"a": 8.936, "b": 10.033, "c": 6.78, "beta": 96.24}, "sites": [["Cs", "2a", 0, 0, 0], ["Sc", "2b", 0, 0.6297, 0.5], ["P", "4c", 0.1977, 0.2693, 0.5907], ["Se", "2b", 0, 0.1268, 0.5], ["Se", "4c", 0.1196, 0.4377, 0.7532], ["S", "4c", 0.1686, 0.6538, 0.2172], ["S", "4c", 0.1953, 0.803, 0.6517]], "relaxed_in": "r²SCAN+rVV10", "starting_structure": "a calculated one from the Open Quantum Materials Database"}, "values": {"sites": {"Cs": {"Vzz_1e21_V_per_m2": 5.59, "asymmetry": 0.62, "isotope": "133Cs", "quadrupole_coupling_size_MHz": 0.463, "highest_NQR_line_MHz": 0.095}, "Sc": {"Vzz_1e21_V_per_m2": -1.12, "asymmetry": 0.51, "Vzz_axis": "at 21° to its shortest bond (to S)", "isotope": "45Sc", "quadrupole_coupling_size_MHz": 5.98, "highest_NQR_line_MHz": 1.25}, "P": {"Vzz_1e21_V_per_m2": 2.57, "asymmetry": 0.2}, "Se1": {"Vzz_1e21_V_per_m2": -49.7, "asymmetry": 0.37}, "Se2": {"Vzz_1e21_V_per_m2": 46.9, "asymmetry": 0.14}, "S1": {"Vzz_1e21_V_per_m2": 17.7, "asymmetry": 0.04, "isotope": "33S", "quadrupole_coupling_size_MHz": 29.7, "highest_NQR_line_MHz": 14.9}, "S2": {"Vzz_1e21_V_per_m2": 18.0, "asymmetry": 0.18, "isotope": "33S", "quadrupole_coupling_size_MHz": 30.2, "highest_NQR_line_MHz": 15.2}}}, "ground_state": {"method": "r²SCAN+rVV10", "program": "dft", "energy_above_hull_meV_per_atom": 2, "magnetic_order": "none"}, "run_times": {"this_property": ["r²SCAN+rVV10 single point with electric field gradients (11 atoms, 144 k-points): 17 s on 16 vCPUs (Intel Xeon)."]}}